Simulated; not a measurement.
{"formula": "CuI", "space_group": "P3m1", "property": "refractive index and optical absorption", "method": {"name": "r²SCAN+rVV10 by independent particles, moved to HSE06's gap, without excitons, local fields, phonons or spin–orbit coupling", "program": "dft", "known_error": "In our tests on 54 crystals with direct gaps over 1.2 eV, it missed the refractive index measured below the gap by 3% on average, while Abbe numbers were about a quarter too high, and absorption near the edge was often only half the measured."}, "notes": ["Local fields would lower the index and the absorption most for light polarised perpendicular to its layers. In our tests on four layered semiconductors, that index less the one within the layers was 0.2 to 0.6 too high, so a large birefringence may be half the real one, and a small one many times too small or of the wrong sign. If p, d or f levels of I form a band edge, spin–orbit coupling mixes them, which can shrink the spread between polarisations.", "The onsets share the error of HSE06's gap. In our tests on 80 compounds of Cu or Ag, HSE06 missed the measured gap by 0.35 eV on average, and was usually too narrow.", "The remaining notes are on the crystal's structure and ground state.", "r²SCAN binds monovalent Cu in halides too weakly against divalent Cu and the metal, by 0.3 to 0.5 eV for each Cu atom in our tests against measurement. So it makes the real CuCl, CuBr and CuI unstable, and halides with less Cu too stable.", "r²SCAN+rVV10 puts Cu's and Ag's filled d levels too high, so such a compound's gap is typically 1 to 2 eV too narrow, and can close.", "With spin–orbit coupling a gap in r²SCAN+rVV10 is usually too narrow, so it needn't be nearer the real one than the gap without."], "caution": "Some of these results are doubtful; see the notes after them.", "values": {"refractive_index_at_long_wavelengths": 2.32, "electronic_permittivity": 5.4, "refractive_index_at_589_nm": 2.43, "refractive_index_at_589_nm_by_polarisation": {"across c": 2.41, "along c": 2.49}, "birefringence_at_long_wavelengths": 0.072, "birefringence_at_589_nm": 0.084, "abbe_number": 16, "onset_of_direct_absorption_at_1_per_μm_eV": 3.05, "onset_above_band_gap_eV": 0.1, "onset_of_direct_absorption_at_10_per_μm_eV": 3.94, "direct_absorption_at_589_nm_per_μm": 0, "efficiency_of_an_ideal_solar_cell_0.5_μm_thick_by_direct_absorption_percent": 4.0}, "measured": ["Measured on CuI (F-43m): electronic permittivity 4.84.", "Measured on CuI (F-43m): electronic permittivity 5.5 (optical dielectric constant).", "Measured on CuI (cubic, F-43m): refractive index 2.346 (at 589 nm).", "Measured on CuI (marshite, F-43m): refractive index 2.345 (at 589 nm).", "Measured on CuI (F-43m): refractive index 2.34 (printed as n_e).", "Measured on CuI (F-43m): refractive index 2.378 (at 532 nm).", "Measured on CuI (marshite, F-43m): refractive index 2.346 (at 589 nm, natural crystal).", "Measured on CuI (phase not stated): refractive index 2.346 (at 589 nm, cubic form).", "Measured on CuI (F-43m): refractive index 2.313 (at 671 nm)."], "structure": {"cell": {"a": 4.098, "c": 21.589}, "sites": [["Cu", "1a", 0, 0, 0], ["Cu", "1a", 0, 0, 0.3338], ["Cu", "1a", 0, 0, 0.6669], ["Cu", "1b", "1/3", "2/3", 0.2718], ["Cu", "1b", "1/3", "2/3", 0.9379], ["Cu", "1c", "2/3", "1/3", 0.6048], ["I", "1a", 0, 0, 0.2146], ["I", "1a", 0, 0, 0.5477], ["I", "1a", 0, 0, 0.8808], ["I", "1b", "1/3", "2/3", 0.0573], ["I", "1b", "1/3", "2/3", 0.3911], ["I", "1c", "2/3", "1/3", 0.7242]], "relaxed_in": "r²SCAN+rVV10", "starting_structure": "a calculated one from the Materials Project"}, "ground_state": {"method": "r²SCAN+rVV10", "program": "dft", "energy_above_hull_meV_per_atom": 13, "magnetic_order": "none"}, "notes_on_the_results": {"notes": ["Every transition is moved up by 0.86 eV, which makes the least direct gap 2.95 eV, as in HSE06. That is also its band gap.", "The transition across r²SCAN+rVV10's least direct gap, at Γ, is allowed: its Kane energy 2|p|²/m is 2.25 eV, as a mean over polarisations (3.4 across c and 0.00 along c). That is summed over the 2 transitions within about 0.03 eV of the lowest.", "Some polarisation reaches 1 per μm at 2.99 eV, and at 3.22 eV all of them do, a spread of 0.23 eV. By axis, it is first reached at 2.99 eV across c and 3.22 eV along c.", "Up to 10 eV, the mean ε₂, smoothed by 0.1 eV, has peaks of 6.3 at 5.3 eV, 7.3 at 6.1 eV and 12 at 8.0 eV.", "Sunlight (AM1.5G) offers 2.1 mA/cm² above the band gap of 2.95 eV, of which a film 500 nm thick on a mirror, with no reflection at its front, absorbs 1.6. With only the radiative loss of a perfect absorber with that gap, a film's efficiency would be 4.0%.", "Spin–orbit coupling, which is left out, narrows the least direct gap by 0.31 eV, and may move the onsets by as much. The Abbe number would be lower, with the edge so near to blue light. A solar cell's efficiency could be far from this one."]}, "run_times": {"this_property": ["HSE06 single point with band energies (12 atoms, 36 k-points, bands at 2 k-points): 49 s on 16 vCPUs (AMD EPYC).", "r²SCAN+rVV10 single point with independent-particle optics (12 atoms, 98 k-points, 165 bands, k·p interpolation between the k-points): 80 s on 4 vCPUs (AMD EPYC).", "r²SCAN+rVV10 single point with independent-particle optics (12 atoms, 98 k-points, 1 k-point for the optics, 22 empty bands): 59 s on 4 vCPUs (AMD EPYC).", "Together these used 22 vCPU-minutes."]}}